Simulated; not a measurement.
{"formula": "CaLa4Se5", "space_group": "I4/m", "property": "relaxed structure and formation energy", "method": {"name": "r²SCAN+rVV10", "program": "dft"}, "notes": ["A learned potential took the relaxation's first steps, and DFT finished it. No distortion of lower symmetry was looked for, except any that an order of spins or orbitals brings, so the crystal may be unstable against one.", "The hull is built from a list of measured and predicted phases of these elements, in the same method. Most of those were relaxed by a learned potential and then loosely by DFT, which in a few left the potential's cell as it was.", "The states at the Fermi level are averaged over about 0.1 eV.", "A label such as Se1 counts that element's sites, in the structure's order.", "The formation energy is relative to fcc Ca, double hcp La and trigonal Se.", "Our list of phases has no other structure of this formula, so none was compared."], "values": {"formation_energy_eV_per_atom": -2.261, "energy_above_hull_meV_per_atom": 26, "cohesive_energy_eV_per_atom": 5.52, "band_gap_eV": 0.0, "states_at_fermi_level_per_eV_per_atom": 0.48, "unenhanced_sommerfeld_coefficient_mJ_per_K2_per_mol_of_atoms": 1.14, "density_g_per_cm3": 5.95, "volume_Å3_per_atom": 27.65, "magnetic_order": "none", "dimensions_of_bonding": 3, "is_polar": false, "nearest_neighbours_Å": {"Ca–Se": 2.94, "La–Se": 3.02}, "neighbours": {"Ca": "6 Se (4 at 2.94 and 2 at 3.02 Å) [CaSe₆ octahedron]", "La": "6 Se at 3.02 to 3.09 Å [LaSe₆ octahedron]", "Se1": "2 Ca at 3.02 Å and 4 La at 3.03 Å", "Se2": "1 Ca at 2.94 Å and 5 La at 3.02 to 3.09 Å"}, "lowest_mixture_of_other_formulas": [{"formula": "LaSe", "space_group": "Fm-3m", "share_of_atoms": 0.8, "formation_energy_eV_per_atom": -2.274, "structure_is_from": "the Materials Project"}, {"formula": "CaSe", "space_group": "Fm-3m", "share_of_atoms": 0.2, "formation_energy_eV_per_atom": -2.337, "structure_is_from": "the Materials Project"}], "energy_above_that_mixture_meV_per_atom": 26}, "structure": {"cell": {"a": 9.561, "c": 6.049}, "sites": [["Ca", "2a", 0, 0, 0], ["La", "8h", 0.1982, 0.4019, 0], ["Se", "2b", 0, 0, 0.5], ["Se", "8h", 0.0981, 0.7087, 0]], "relaxed_in": "r²SCAN+rVV10", "before_relaxation": {"source": "a calculated one from the Alexandria database", "space_group": "I4/m", "cell": {"a": 9.604, "c": 6.083}, "sites": [["Ca", "2a", 0, 0, 0], ["La", "8h", 0.1977, 0.4014, 0], ["Se", "2b", 0, 0, 0.5], ["Se", "8h", 0.0986, 0.7079, 0]]}}, "notes_on_the_results": {"notes": ["Through its 6 Se, Ca shares edges with 12 La, and corners with 2 Ca (Ca–Se–Ca 180°) and 4 La. Through its 6 Se, La shares edges with 3 Ca and 9 La, and corners with 1 Ca and 5 La (La–Se–La 176 to 180°).", "No lower state came from starting with parallel spins."], "on_the_method": {"known_error": "On compounds with a large volume per atom in our tests, it missed measured formation enthalpies by 0.06 eV per atom and volumes by 1.7% on average. Its competing phases and elements may have used any of our builds. Put on one zero, their energies agreed within 0.13 meV per atom in nine of ten, but about one magnetic run in fifty ended in another state."}}, "run_times": {"relaxation_and_ground_state": ["The learned potential PET-MAD, first guess at the structure, which DFT may not use (10 atoms): 13 s on 4 vCPUs (AMD EPYC).", "r²SCAN+rVV10 single point, 2 runs (10 atoms): 14 s (32 k-points, spin-polarised) and 14 s (160 k-points, light settings) on 4 vCPUs (AMD EPYC).", "r²SCAN+rVV10 single point, 3 runs (10 atoms): from 7 s (160 k-points, spin-polarised, light settings) to 10 s (320 k-points) on 16 vCPUs (AMD EPYC), summing to 25 s.", "r²SCAN+rVV10 relaxation (10 atoms, 160 k-points, 4 steps): 9 s on 16 vCPUs (AMD EPYC).", "r²SCAN+rVV10 single point with band energies (10 atoms, 160 k-points, bands at 112 k-points): 13 s on 16 vCPUs (AMD EPYC).", "Together these used 15 vCPU-minutes."]}}